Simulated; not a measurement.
{"formula": "CsNiSbCl6", "space_group": "P312", "property": "relaxed structure and formation energy", "method": {"name": "r²SCAN+U+rVV10 (U = 2.4 eV on Ni)", "program": "dft", "known_error": "On oxides and halides with a U in our tests, it missed measured formation enthalpies by 0.03 eV per atom and volumes by 2% on average. Its competing phases and elements may have used any of our builds. Put on one zero, their energies agreed within 0.13 meV per atom in nine of ten, but about one magnetic run in fifty ended in another state."}, "notes": ["A learned potential took the relaxation's first steps, and DFT finished it. No distortion of lower symmetry was looked for, except any that an order of spins or orbitals brings, so the crystal may be unstable against one.", "The values with spin–orbit coupling rest on a further run, with no atom moved and the spins started along c. All the others leave it out.", "The hull is built from a list of measured and predicted phases of these elements, in the same method. Most of those were relaxed by a learned potential and then loosely by DFT, which in a few left the potential's cell as it was.", "The energies of the metals with a U, and of O₂, F₂ and Cl₂, each have a shift that is fitted to measured formation enthalpies.", "The formation energy is relative to bcc Cs, Ni's fitted energy, rhombohedral Sb and Cl₂'s fitted energy.", "Our list of phases has no other structure of this formula, so none was compared.", "In our tests on five chlorides and bromides, the gap in r²SCAN with a U was up to 1.5 eV too narrow.", "r²SCAN+U+rVV10 can choose the wrong magnetic order, or give one to a crystal that really has none."], "caution": "Some of these results are doubtful; see the notes after them.", "structure": {"cell": {"a": 6.567, "c": 7.758}, "sites": [["Cs", "1a", 0, 0, 0], ["Ni", "1d", "1/3", "2/3", 0.5], ["Sb", "1f", "2/3", "1/3", 0.5], ["Cl", "6l", 0.0275, 0.3781, 0.6851]], "relaxed_in": "r²SCAN+U+rVV10 (U = 2.4 eV on Ni)", "before_relaxation": {"source": "a calculated one from the Alexandria database", "space_group": "P312", "cell": {"a": 6.697, "c": 7.792}, "sites": [["Cs", "1a", 0, 0, 0], ["Ni", "1d", "1/3", "2/3", 0.5], ["Sb", "1f", "2/3", "1/3", 0.5], ["Cl", "6l", 0.029, 0.3868, 0.6839]]}}, "values": {"formation_energy_eV_per_atom": -1.273, "energy_above_hull_meV_per_atom": 77, "band_gap_eV": 2.57, "gap_is_direct": false, "least_direct_gap_eV": 2.59, "density_g_per_cm3": 3.01, "volume_Å3_per_atom": 32.2, "magnetic_order": "ferromagnetic", "kind_of_order_is_decided_in_this_method": false, "net_moment_μB_per_formula_unit": 2.0, "formation_energy_with_spin_orbit_eV_per_atom": -1.268, "band_gap_with_spin_orbit_eV": 2.56, "dimensions_of_bonding": 3, "is_polar": false, "nearest_neighbours_Å": {"Ni–Cl": 2.43, "Sb–Cl": 2.66, "Cs–Cl": 3.42}, "neighbours": {"Cs": "6 Cl at 3.42 Å", "Ni": "6 Cl at 2.43 Å [NiCl₆ octahedron, angles 88 to 95°]", "Sb": "6 Cl at 2.66 Å [SbCl₆ octahedron, angles 79 to 95°]", "Cl": "1 Ni at 2.43 Å, 1 Sb at 2.66 Å (Ni–Cl–Sb 96°) and 1 Cs at 3.42 Å"}, "shortest_distances_of_other_pairs_Å": {"Ni–Sb": 3.79}, "lowest_mixture_of_other_formulas": [{"formula": "Cs3Sb2Cl9", "space_group": "P-3m1", "share_of_atoms": 0.467, "formation_energy_eV_per_atom": -1.644, "structure_is_from": "the Materials Project"}, {"formula": "NiCl2", "space_group": "R-3m", "share_of_atoms": 0.333, "formation_energy_eV_per_atom": -1.039, "structure_is_from": "the Materials Project"}, {"formula": "CsSb4Cl13", "space_group": "I-4", "share_of_atoms": 0.2, "formation_energy_eV_per_atom": -1.181, "structure_is_by_analogy": true}], "energy_above_that_mixture_meV_per_atom": 77}, "notes_on_the_results": {"notes": ["The lowest orders that were compared lie within 1 meV per magnetic atom of each other, so in this method the crystal would order only below about 10 K, if at all, unless other pairs of spins couple more strongly.", "Through its 6 Cl, Ni shares edges with 3 Sb. Through its 6 Cl, Sb shares edges with 3 Ni. That count leaves out Cs.", "The magnetic order is undecided, since the lowest states are too close to rank with confidence.", "Occupations of the d shells' natural orbitals, out of 1 for each spin, with U = 2.4 eV on Ni: Ni, majority 1.00 × 5 and minority 1.00 × 3, 0.16 × 2.", "The band gap is indirect, from a point near k = (0.25, 0, 0.5) to a point near k = (0.67, −0.33, 0.17). Both edges of the gap belong to the minority spin. The least direct gap within one spin lies at a point near k = (0.38, −0.11, 0.43). Here k is in the reciprocal axes of the conventional cell."]}, "run_times": {"relaxation_and_ground_state": ["The learned potential PET-OMat, first guess at the structure, which DFT may not use (9 atoms): 10 s on 4 vCPUs (Intel Xeon).", "r²SCAN+U+rVV10 single point, 8 runs: from 11 s (9 atoms, 3×3×3 k-mesh, light settings) to 44 s (9 atoms, 150 k-points, spin-polarised) on 4 vCPUs (Intel Xeon), summing to 3.0 min.", "r²SCAN+U+rVV10 single point, 2 runs (spin-polarised): 12 s (9 atoms, 180 k-points) and 46 s (18 atoms, 90 k-points) on 16 vCPUs (Intel Xeon).", "r²SCAN+U+rVV10 relaxation (9 atoms, 48 k-points, spin-polarised, 6 steps): 19 s on 16 vCPUs (Intel Xeon).", "r²SCAN+U+rVV10 single point with band energies, 3 runs (9 atoms, 180 k-points, spin-polarised): from 13 s (bands at 15 k-points) to 32 s (bands at 30 k-points) on 16 vCPUs (Intel Xeon), summing to 69 s.", "r²SCAN+U+rVV10 single point with band energies (9 atoms, 3×3×3 k-mesh, bands at 15 k-points, spin-polarised): 40 s on 4 vCPUs (Intel Xeon).", "r²SCAN+U+rVV10+SOC single point with band energies (9 atoms, 3×3×3 k-mesh, bands at 15 k-points): 30 s on 16 vCPUs (Intel Xeon).", "Together these used 62 vCPU-minutes."]}}